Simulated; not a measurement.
{"formula": "Pb2Te2O7", "space_group": "Cm", "property": "effective masses", "method": {"name": "r²SCAN without spin–orbit coupling or phonons, as the bare bands' conductivity masses, averaged over each edge's carriers at 300 K", "program": "The DFT code and BoltzTraP2 26.3.1"}, "notes": ["A carrier's mass is the harmonic mean over directions.", "The distance to the next band is the least at one k-point, among the states within 0.1 eV of the edge.", "Spin–orbit coupling on its heavy atoms can change the masses markedly.", "Coordinates of k are in the reciprocal axes of the conventional cell.", "The remaining notes are on the crystal's structure and ground state.", "The gap in r²SCAN is typically 20 to 30% too narrow, by our tests.", "With spin–orbit coupling a gap in r²SCAN is usually too narrow, so it needn't be nearer the real one than the gap without."], "caution": "Some of these results are doubtful; see the notes after them.", "structure": {"cell": {"a": 7.771, "b": 9.103, "c": 5.343, "beta": 92.16}, "sites": [["Pb", "4b", 0, 0.2142, 0], ["Te", "2a", 0.2126, 0, 0.4557], ["Te", "2a", 0.6749, 0, 0.5465], ["O", "2a", 0.1121, 0, 0.7671], ["O", "2a", 0.4363, 0, 0.6561], ["O", "2a", 0.9878, 0, 0.2876], ["O", "4b", 0.237, 0.3475, 0.7601], ["O", "4b", 0.272, 0.1699, 0.291]], "relaxed_in": "r²SCAN", "starting_structure": "a calculated one from the Alexandria database"}, "values": {"electron_mass_mₑ": 0.86, "electron_masses_by_direction_mₑ": {"at 18° from [10−1]": 0.53, "along b": 1.1, "at 3° from [101]": 1.5}, "electron_density_of_states_mass_mₑ": 1.4, "effective_density_of_conduction_states_at_300_K_per_cm3": 4.2e+19, "conduction_bottom_at": "near k = (0.66, 0, −0.06)", "distance_to_the_next_conduction_band_eV": 1.15, "hole_mass_mₑ": 3.2, "hole_masses_by_direction_mₑ": {"at 25° from [10−1]": 1.7, "along b": 5.3, "at 4° from [101]": 6.0}, "hole_density_of_states_mass_mₑ": 4.7, "effective_density_of_valence_states_at_300_K_per_cm3": 2.5e+20, "valence_top_at": "near k = (0.17, 0, −0.44)", "distance_to_the_next_valence_band_eV": 0.25}, "ground_state": {"method": "r²SCAN", "program": "dft", "energy_above_hull_meV_per_atom": 76, "magnetic_order": "none"}, "notes_on_the_results": {"notes": ["The valence band comes within 0.02 eV of its top at the zone-boundary point k = (0, 0, 0.5) too."], "on_the_method": {"known_error": "We have no test on bands as narrow as its holes', whose masses depend strongly on the functional, and whose real carriers often hop as small polarons."}}, "run_times": {"this_property": ["r²SCAN single point with band energies, 2 runs (11 atoms, 48 k-points): 11 s (bands at 1 k-point) and 28 s (bands at 89 k-points) on 4 vCPUs (Intel Xeon).", "r²SCAN single point with band energies, 4 runs (11 atoms, 48 k-points): from 13 s to 31 s (both of those: bands at 320 k-points) on 16 vCPUs (Intel Xeon), summing to 91 s.", "BoltzTraP2, band interpolation and Boltzmann transport (11 atoms, 3 bands, 592 irreducible k-points): 6 s on 4 vCPUs (AMD EPYC).", "Together these used 27 vCPU-minutes."]}}